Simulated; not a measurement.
{"formula": "Mg2Zr", "space_group": "C2/m", "property": "plasma frequency and Fermi velocity", "method": {"name": "r²SCAN", "program": "The DFT code and BoltzTraP2 26.3.1", "known_error": "In our tests on 28 metals, its plasma frequencies missed the measured ones by 13% in the median and were mostly too high, most of all in the magnets Fe and FeSn, at 1.7 and 2.6 times the measured."}, "notes": ["BoltzTraP2 interpolated the bands from 1171 irreducible k-points. The sums over the Fermi surface are at 300 K, without spin–orbit coupling. The plasma frequency is Drude's, unscreened. All electrons are taken to have one mean free path λ, which isn't calculated. Correlations that make electrons heavier are left out."], "structure": {"cell": {"a": 10.817, "b": 3.267, "c": 8.035, "beta": 108.89}, "sites": [["Mg", "4i", 0.0149, 0, 0.2855], ["Mg", "4i", 0.316, 0, 0.3844], ["Zr", "4i", 0.3504, 0, 0.9533]], "relaxed_in": "r²SCAN", "starting_structure": "a calculated one from the Alexandria database"}, "values": {"plasma_frequency_eV": 3.29, "rms_fermi_velocity_1e5_m_per_s": 3.82, "resistivity_times_mean_free_path_1e-16_ohm_m2": 18.7, "lowest_plasma_frequency_eV": 3.23, "highest_plasma_frequency_eV": 3.37, "resistivity_times_mean_free_path_along_best_axis_1e-16_ohm_m2": 17.7, "resistivity_times_mean_free_path_along_worst_axis_1e-16_ohm_m2": 20.0}, "ground_state": {"method": "r²SCAN", "program": "dft", "energy_above_hull_meV_per_atom": 25, "magnetic_order": "none"}, "notes_on_the_results": {"notes": ["The plasma frequency is 3.37 eV along b, 3.25 at 8° from the normal to the bc plane and 3.23 at 8° from c, with a root mean square of 3.29. On their own k-mesh, these sums have 0.63 states per eV and atom at the Fermi level.", "The resistivity times λ is 17.7 × 10⁻¹⁶ Ω m² along b, 18.5 at 5° from c and 20.0 at 5° from the normal to the bc plane, with a harmonic mean of 18.7."]}, "run_times": {"this_property": ["r²SCAN single point with band energies, 5 runs (6 atoms, 400 k-points): from 6 s (bands at 157 k-points) to 11 s (bands at 1,171 k-points) on 16 vCPUs, summing to 40 s.", "BoltzTraP2, band interpolation and Boltzmann transport, 3 runs (6 atoms, 5 bands): from 3 s (157 irreducible k-points) to 7 s (1,171 irreducible k-points) on 4 vCPUs, summing to 14 s.", "Together these used 12 vCPU-minutes."]}}